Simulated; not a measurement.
{"formula": "Ba2CoF6", "space_group": "I4/mmm", "property": "magnetic ordering temperature, exchange couplings and magnons", "method": {"name": "r²SCAN+U (U = 2.3 eV on Co) fit to collinear orders' energies, with a classical Monte Carlo", "program": "The DFT code and UppASD 6.0.2", "known_error": "On oxides and fluorides with a U it was mostly too low, and came within a quarter of the measured ordering temperature for 7 of 9 in our first test but only 1 of 11 in a second, where it gave 0.1 to 2 times the measured one, and it was far too high for a ferromagnetic iodide."}, "notes": ["The couplings are from the energies of collinear orders, with the relaxed crystal held. 13 runs were made, in cells of up to 36 atoms. The k-meshes have 16 to 36 points.", "The Curie–Weiss temperature is much rougher than an ordering temperature, and can have the wrong sign where couplings compete.", "A coupling's neighbours are the number of such pairs that an atom of its first site has, on average.", "With the same couplings, quantum spins S would have mean-field and Curie–Weiss temperatures (S + 1)/S times as large as these classical ones.", "With a U the couplings and magnons may still be too strong. Classical spins order too low, which can hide that in the temperature.", "The remaining notes are on the crystal's structure and ground state.", "In our tests on five chlorides and bromides, the gap in r²SCAN with a U was up to 1.5 eV too narrow. We have tested no fluoride, whose gap may be several eV too narrow.", "r²SCAN+U can choose the wrong magnetic order, or give one to a crystal that really has none."], "caution": "Some of these results are doubtful; see the notes after them.", "structure": {"cell": {"a": 4.116, "c": 16.069}, "sites": [["Ba", "4e", 0, 0, 0.3491], ["Co", "2a", 0, 0, 0], ["F", "4c", 0, 0.5, 0], ["F", "4d", 0, 0.5, 0.25], ["F", "4e", 0, 0, 0.1221]], "relaxed_in": "r²SCAN+U (U = 2.3 eV on Co)", "starting_structure": "a calculated one from the Materials Project"}, "values": {"neel_temperature_K": 57, "mean_field_temperature_K": 139, "curie_weiss_temperature_K": -142, "model_keeps_the_order": true, "magnon_bandwidth_meV": 24, "fastest_magnon_speed_km_per_s": 11, "mean_spins_with_what_they_induce_μB": {"Co": 3.0}, "chief_couplings": [{"pair": "Co–Co", "distance_Å": 4.12, "neighbours": 4, "spins": "opposed", "J_meV": -9.1}, {"pair": "Co–Co", "distance_Å": 5.82, "neighbours": 4, "spins": "parallel", "J_meV": -0.09}, {"pair": "Co–Co", "distance_Å": 8.23, "neighbours": 4, "spins": "parallel", "J_meV": -0.02}]}, "ground_state": {"method": "r²SCAN+U", "program": "dft", "energy_above_hull_meV_per_atom": 7, "magnetic_order": "antiferromagnetic"}, "notes_on_the_results": {"notes": ["They are fitted to E = −Σ J e·e over pairs of unit vectors, so a positive J favours parallel spins. There are 5 couplings, out to 8.5 Å, which take in those of longer bonds. Of the couplings, 1 is too small to tell from none, and taken as none. The fit misses the energies by 0.00 meV per spin, where those energies span 36 meV per spin.", "All of one atom's couplings add up to: Co +35.8 meV. In such a sum each counts as positive where it favours this order. In the model, parallel spins lie 36 meV per spin above this order, with the structure held.", "In the model this order is stable against every small turn, so no spiral, canting or other order lies lower.", "Its layers or chains are hardly coupled, or their couplings cancel, and a lone layer or chain of such spins never quite orders. So the Monte Carlo's figure is only an estimate: the temperature at which the order spreads across the finite sample that was simulated, or across one of its layers. Whether and where the real crystal orders would depend on its anisotropy and on quantum fluctuations, which are left out.", "The magnons are from linear spin-wave theory without anisotropy. The long waves' speed in the slowest direction couldn't be settled.", "The remaining notes are on the crystal's structure and ground state.", "Another structure of this formula, one built by analogy with a form of Ba₂CuF₆, in space group Cmce, lies 5 meV per atom below the crystal."]}, "run_times": {"this_property": ["r²SCAN+U single point, 2 runs (18 atoms, 36 k-points, spin-polarised): 60 to 83 s each on 4 vCPUs (Intel Xeon).", "r²SCAN+U single point, 11 runs (36 atoms, spin-polarised): from 23 s to 64 s (both of those: 18 k-points) on 16 vCPUs, summing to 7.5 min.", "UppASD, classical Heisenberg Monte Carlo temperature scan with the model's ground state and spin waves (2 spins and 12 couplings per cell, supercells of some thousands of spins): 21 s on 16 vCPUs (Intel Xeon).", "Together these used 2.3 vCPU-hours."]}}